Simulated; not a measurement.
{"series": "The resistance that guests add to the Σ3 (111)[1-10] symmetric tilt boundary of Al (fcc)", "what_changes": "the guest", "about": "These values are gathered from the members' own records, and the series may have further members that aren't given here. A pair of members is compared in the methods that have both. The methods disagree on it if two put it in opposite orders, each by more than any stated margin, and it's otherwise too close to tell if one is within that margin. Signs are counted likewise. A percentage is null where the mean size is within the margin. Agreement between methods doesn't show that they're right.", "quantities": [{"quantity": "the added specific resistance at 1.21 guests per nm², in fΩ m²", "methods_and_checks": ["Landauer transmission from plane-wave DFT, in r²SCAN, PBEsol and LAK (the meta-GGA of Lebeda, Aschebrock and Kümmel), across one flat, ordered boundary that r²SCAN relaxed from potentials' proposals. The resistance leaves out the perfect crystals' ballistic one. We found no usable measurement of what a known amount of an impurity adds to a boundary's resistance. On elemental metals' clean boundaries this method missed its lab check, as in earlier studies, since real polycrystals resisted up to several times as much. The guests are an ordered array, relaxed from the lowest site that a dilute search found."], "members": [{"member": "Cu", "note": "The clean boundary has 0.136 fΩ m² in r²SCAN. In r²SCAN the guest hardly binds to this boundary, if at all, so it wouldn't gather there. Its site lies 0.0 Å from the plane. The methods differ by more than twofold on what the guest adds, so its size is unsettled. In r²SCAN and PBEsol and LAK this cell or the clean one lacks the second, refined self-consistent run, so their difference is less sure.", "r²SCAN": -0.012, "PBEsol": -0.005, "LAK": -0.014}, {"member": "F", "note": "The clean boundary has 0.136 fΩ m² in r²SCAN. In r²SCAN the guest hardly binds to this boundary, if at all, so it wouldn't gather there. Its site lies 1.8 Å from the plane. In r²SCAN and PBEsol and LAK this cell or the clean one lacks the second, refined self-consistent run, so their difference is less sure.", "r²SCAN": 0.066, "PBEsol": 0.056, "LAK": 0.072}, {"member": "H", "note": "The clean boundary has 0.136 fΩ m² in r²SCAN. In r²SCAN the guest hardly binds to this boundary, if at all, so it wouldn't gather there. Its site lies 0.6 Å from the plane. In r²SCAN and PBEsol and LAK this cell or the clean one lacks the second, refined self-consistent run, so their difference is less sure. An atom moved by 0.3 Å in the last relaxation, so this form differs from the bicrystal's.", "r²SCAN": 0.036, "PBEsol": 0.028, "LAK": 0.039}, {"member": "Mg", "note": "The clean boundary has 0.136 fΩ m² in r²SCAN. In r²SCAN the guest hardly binds to this boundary, if at all, so it wouldn't gather there. Its site lies 2.3 Å from the plane. In r²SCAN and PBEsol and LAK this cell or the clean one lacks the second, refined self-consistent run, so their difference is less sure.", "r²SCAN": 0.007, "PBEsol": 0.008, "LAK": 0.007}, {"member": "Ni", "note": "The clean boundary has 0.136 fΩ m² in r²SCAN. In r²SCAN the guest hardly binds to this boundary, if at all, so it wouldn't gather there. Its site lies 0.0 Å from the plane. In r²SCAN and PBEsol and LAK this cell or the clean one lacks the second, refined self-consistent run, so their difference is less sure.", "r²SCAN": 0.007, "PBEsol": 0.012, "LAK": 0.008}, {"member": "O", "note": "The clean boundary has 0.136 fΩ m² in r²SCAN. In r²SCAN the guest hardly binds to this boundary, if at all, so it wouldn't gather there. Its site lies 1.7 Å from the plane. In r²SCAN and PBEsol and LAK this cell or the clean one lacks the second, refined self-consistent run, so their difference is less sure.", "r²SCAN": 0.052, "PBEsol": 0.042, "LAK": 0.058}, {"member": "Si", "note": "The clean boundary has 0.136 fΩ m² in r²SCAN. In r²SCAN the guest hardly binds to this boundary, if at all, so it wouldn't gather there. Its site lies 0.0 Å from the plane. In r²SCAN and PBEsol and LAK this cell or the clean one lacks the second, refined self-consistent run, so their difference is less sure.", "r²SCAN": 0.035, "PBEsol": 0.026, "LAK": 0.038}, {"member": "Ti", "note": "The clean boundary has 0.136 fΩ m² in r²SCAN. In r²SCAN the guest hardly binds to this boundary, if at all, so it wouldn't gather there. Its site lies 0.0 Å from the plane. In r²SCAN and PBEsol and LAK this cell or the clean one lacks the second, refined self-consistent run, so their difference is less sure.", "r²SCAN": 0.147, "PBEsol": 0.127, "LAK": 0.152}], "agreement": {"margin": 0.0041, "all methods": {"on_each_member's_sign": {"agree": 8, "disagree": 0}, "on_each_pair's_order": {"agree": 26, "disagree": 0, "too_close_to_tell": 2}}, "PBEsol against r²SCAN": {"on_each_member's_sign": {"agree": 8, "disagree": 0}, "on_each_pair's_order": {"agree": 26, "disagree": 0, "too_close_to_tell": 2}, "mean_difference": -0.0055, "mean_absolute_difference_as_percent_of_the_mean_size": 19.3, "mean_absolute_difference_in_changes_between_members_as_percent_of_their_mean_size": 19.3}, "LAK against r²SCAN": {"on_each_member's_sign": {"agree": 8, "disagree": 0}, "on_each_pair's_order": {"agree": 26, "disagree": 0, "too_close_to_tell": 2}, "mean_difference": 0.00275, "mean_absolute_difference_as_percent_of_the_mean_size": 7.2, "mean_absolute_difference_in_changes_between_members_as_percent_of_their_mean_size": 6.3}}}, {"quantity": "the added specific resistance at 2.89 guests per nm², in fΩ m²", "methods_and_checks": ["Landauer transmission from plane-wave DFT, in r²SCAN, PBEsol and LAK (the meta-GGA of Lebeda, Aschebrock and Kümmel), across one flat, ordered boundary that r²SCAN relaxed from potentials' proposals. The resistance leaves out the perfect crystals' ballistic one. We found no usable measurement of what a known amount of an impurity adds to a boundary's resistance. On elemental metals' clean boundaries this method missed its lab check, as in earlier studies, since real polycrystals resisted up to several times as much. The guests are an ordered array, relaxed from the lowest site that a dilute search found."], "members": [{"member": "Cu", "note": "The clean boundary has 0.136 fΩ m² in r²SCAN. In r²SCAN the guest hardly binds to this boundary, if at all, so it wouldn't gather there. Its site lies 0.0 Å from the plane. The methods differ by more than twofold on what the guest adds, so its size is unsettled. In r²SCAN and PBEsol and LAK this cell or the clean one lacks the second, refined self-consistent run, so their difference is less sure.", "r²SCAN": -0.008, "PBEsol": 0.002, "LAK": -0.008}, {"member": "F", "note": "The clean boundary has 0.136 fΩ m² in r²SCAN. In r²SCAN the guest hardly binds to this boundary, if at all, so it wouldn't gather there. Its site lies 1.8 Å from the plane. In r²SCAN and PBEsol and LAK this cell or the clean one lacks the second, refined self-consistent run, so their difference is less sure.", "r²SCAN": 0.194, "PBEsol": 0.168, "LAK": 0.209}, {"member": "H", "note": "The clean boundary has 0.136 fΩ m² in r²SCAN. In r²SCAN the guest hardly binds to this boundary, if at all, so it wouldn't gather there. Its site lies 0.6 Å from the plane. In r²SCAN and PBEsol and LAK this cell or the clean one lacks the second, refined self-consistent run, so their difference is less sure.", "r²SCAN": 0.086, "PBEsol": 0.068, "LAK": 0.093}, {"member": "Mg", "note": "The clean boundary has 0.136 fΩ m² in r²SCAN. In r²SCAN the guest hardly binds to this boundary, if at all, so it wouldn't gather there. Its site lies 2.3 Å from the plane. In r²SCAN and PBEsol and LAK this cell or the clean one lacks the second, refined self-consistent run, so their difference is less sure.", "r²SCAN": 0.018, "PBEsol": 0.018, "LAK": 0.02}, {"member": "Ni", "note": "The clean boundary has 0.136 fΩ m² in r²SCAN. In r²SCAN the guest hardly binds to this boundary, if at all, so it wouldn't gather there. Its site lies 0.0 Å from the plane. In r²SCAN and PBEsol and LAK this cell or the clean one lacks the second, refined self-consistent run, so their difference is less sure.", "r²SCAN": 0.077, "PBEsol": 0.077, "LAK": 0.082}, {"member": "O", "note": "The clean boundary has 0.136 fΩ m² in r²SCAN. In r²SCAN the guest hardly binds to this boundary, if at all, so it wouldn't gather there. Its site lies 1.7 Å from the plane. In r²SCAN and PBEsol and LAK this cell or the clean one lacks the second, refined self-consistent run, so their difference is less sure.", "r²SCAN": 0.147, "PBEsol": 0.126, "LAK": 0.16}, {"member": "Si", "note": "The clean boundary has 0.136 fΩ m² in r²SCAN. In r²SCAN the guest hardly binds to this boundary, if at all, so it wouldn't gather there. Its site lies 0.0 Å from the plane. In r²SCAN and PBEsol and LAK this cell or the clean one lacks the second, refined self-consistent run, so their difference is less sure.", "r²SCAN": 0.086, "PBEsol": 0.063, "LAK": 0.094}, {"member": "Ti", "note": "The clean boundary has 0.136 fΩ m² in r²SCAN. In r²SCAN the guest hardly binds to this boundary, if at all, so it wouldn't gather there. Its site lies 0.0 Å from the plane. In r²SCAN and PBEsol and LAK this cell or the clean one lacks the second, refined self-consistent run, so their difference is less sure.", "r²SCAN": 0.332, "PBEsol": 0.319, "LAK": 0.334}], "agreement": {"margin": 0.0041, "all methods": {"on_each_member's_sign": {"agree": 7, "disagree": 0, "too_close_to_tell": 1}, "on_each_pair's_order": {"agree": 25, "disagree": 2, "too_close_to_tell": 1}}, "PBEsol against r²SCAN": {"on_each_member's_sign": {"agree": 7, "disagree": 0, "too_close_to_tell": 1}, "on_each_pair's_order": {"agree": 25, "disagree": 2, "too_close_to_tell": 1}, "mean_difference": -0.0114, "mean_absolute_difference_as_percent_of_the_mean_size": 11.7, "mean_absolute_difference_in_changes_between_members_as_percent_of_their_mean_size": 12.5}, "LAK against r²SCAN": {"on_each_member's_sign": {"agree": 8, "disagree": 0}, "on_each_pair's_order": {"agree": 27, "disagree": 0, "too_close_to_tell": 1}, "mean_difference": 0.0065, "mean_absolute_difference_as_percent_of_the_mean_size": 5.5, "mean_absolute_difference_in_changes_between_members_as_percent_of_their_mean_size": 5.2}}}, {"quantity": "the added specific resistance at 7.24 guests per nm², in fΩ m²", "methods_and_checks": ["Landauer transmission from plane-wave DFT, in r²SCAN, PBEsol and LAK (the meta-GGA of Lebeda, Aschebrock and Kümmel), across one flat, ordered boundary that r²SCAN relaxed from potentials' proposals. The resistance leaves out the perfect crystals' ballistic one. We found no usable measurement of what a known amount of an impurity adds to a boundary's resistance. On elemental metals' clean boundaries this method missed its lab check, as in earlier studies, since real polycrystals resisted up to several times as much. The guests are an ordered array, relaxed from the lowest site that a dilute search found."], "members": [{"member": "Cu", "note": "The clean boundary has 0.136 fΩ m² in r²SCAN. In r²SCAN the guest hardly binds to this boundary, if at all, so it wouldn't gather there. Its site lies 0.0 Å from the plane. In r²SCAN and PBEsol and LAK this cell or the clean one lacks the second, refined self-consistent run, so their difference is less sure.", "r²SCAN": 0.095, "PBEsol": 0.1, "LAK": 0.102}, {"member": "F", "note": "The clean boundary has 0.136 fΩ m² in r²SCAN. In r²SCAN the guest hardly binds to this boundary, if at all, so it wouldn't gather there. Its site lies 1.8 Å from the plane. From its start at the searched site the grains slid by 1.6 Å, and neighbours' distances changed by up to 1.5 Å. So the boundary has changed its form, and the added resistance includes that. In r²SCAN and PBEsol and LAK this cell or the clean one lacks the second, refined self-consistent run, so their difference is less sure.", "r²SCAN": 0.854, "PBEsol": 0.769, "LAK": 0.899}, {"member": "H", "note": "The clean boundary has 0.136 fΩ m² in r²SCAN. In r²SCAN the guest hardly binds to this boundary, if at all, so it wouldn't gather there. Its site lies 0.6 Å from the plane. In r²SCAN and PBEsol and LAK this cell or the clean one lacks the second, refined self-consistent run, so their difference is less sure.", "r²SCAN": 0.18, "PBEsol": 0.139, "LAK": 0.195}, {"member": "Mg", "note": "The clean boundary has 0.136 fΩ m² in r²SCAN. In r²SCAN the guest hardly binds to this boundary, if at all, so it wouldn't gather there. Its site lies 2.3 Å from the plane. In r²SCAN and PBEsol and LAK this cell or the clean one lacks the second, refined self-consistent run, so their difference is less sure.", "r²SCAN": 0.067, "PBEsol": 0.061, "LAK": 0.071}, {"member": "Ni", "note": "The clean boundary has 0.136 fΩ m² in r²SCAN. In r²SCAN the guest hardly binds to this boundary, if at all, so it wouldn't gather there. Its site lies 0.0 Å from the plane. In r²SCAN and PBEsol and LAK this cell or the clean one lacks the second, refined self-consistent run, so their difference is less sure.", "r²SCAN": 0.324, "PBEsol": 0.312, "LAK": 0.344}, {"member": "O", "note": "The clean boundary has 0.136 fΩ m² in r²SCAN. In r²SCAN the guest hardly binds to this boundary, if at all, so it wouldn't gather there. Its site lies 1.7 Å from the plane. In r²SCAN and PBEsol and LAK this cell or the clean one lacks the second, refined self-consistent run, so their difference is less sure.", "r²SCAN": 0.681, "PBEsol": 0.63, "LAK": 0.719}, {"member": "Si", "note": "The clean boundary has 0.136 fΩ m² in r²SCAN. In r²SCAN the guest hardly binds to this boundary, if at all, so it wouldn't gather there. Its site lies 0.0 Å from the plane. In r²SCAN and PBEsol and LAK this cell or the clean one lacks the second, refined self-consistent run, so their difference is less sure.", "r²SCAN": 0.112, "PBEsol": 0.073, "LAK": 0.13}, {"member": "Ti", "note": "The clean boundary has 0.136 fΩ m² in r²SCAN. In r²SCAN the guest hardly binds to this boundary, if at all, so it wouldn't gather there. Its site lies 0.0 Å from the plane. In r²SCAN and PBEsol and LAK this cell or the clean one lacks the second, refined self-consistent run, so their difference is less sure.", "r²SCAN": 0.717, "PBEsol": 0.717, "LAK": 0.719}], "agreement": {"margin": 0.0041, "all methods": {"on_each_member's_sign": {"agree": 8, "disagree": 0}, "on_each_pair's_order": {"agree": 26, "disagree": 1, "too_close_to_tell": 1}}, "PBEsol against r²SCAN": {"on_each_member's_sign": {"agree": 8, "disagree": 0}, "on_each_pair's_order": {"agree": 27, "disagree": 1}, "mean_difference": -0.0286, "mean_absolute_difference_as_percent_of_the_mean_size": 7.9, "mean_absolute_difference_in_changes_between_members_as_percent_of_their_mean_size": 9.7}, "LAK against r²SCAN": {"on_each_member's_sign": {"agree": 8, "disagree": 0}, "on_each_pair's_order": {"agree": 27, "disagree": 0, "too_close_to_tell": 1}, "mean_difference": 0.0186, "mean_absolute_difference_as_percent_of_the_mean_size": 4.9, "mean_absolute_difference_in_changes_between_members_as_percent_of_their_mean_size": 4.9}}}]}